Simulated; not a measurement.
{"formula": "CsMgP", "space_group": "P4/nmm", "property": "electric field gradients and quadrupole couplings", "method": {"name": "r²SCAN+rVV10", "program": "dft", "known_error": "In our tests on 74 crystals, 83 quadrupole couplings of various elements lay typically 10% from the measured ones, and within 25% four times in five, though small ones can be far off."}, "notes": ["The gradients are for atoms at rest. Vzz is the tensor's principal value of largest size. A coupling is the size of eQVzz/h, for the isotope's tabulated quadrupole moment Q (Stone, IAEA, INDC(NDS)-0833, 2021).", "The remaining notes are on the crystal's structure and ground state.", "The gap in r²SCAN+rVV10 is typically 20 to 30% too narrow, by our tests."], "caution": "The crystal's structure or ground state is in some doubt; see the notes after the results.", "structure": {"origin_choice": 2, "cell": {"a": 4.502, "c": 8.407}, "sites": [["Cs", "2c", 0.25, 0.25, 0.3592], ["Mg", "2a", 0.75, 0.25, 0], ["P", "2c", 0.25, 0.25, 0.8369]], "relaxed_in": "r²SCAN+rVV10", "starting_structure": "a calculated one, made by putting other elements into a structure from the Materials Project or the Crystallography Open Database and relaxing it with the learned potential PET-OMat"}, "values": {"sites": {"Cs": {"Vzz_1e21_V_per_m2": 0.52, "asymmetry": 0.0, "isotope": "133Cs", "quadrupole_coupling_size_MHz": 0.043, "highest_NQR_line_MHz": 0.009}, "Mg": {"Vzz_1e21_V_per_m2": 0.82, "asymmetry": 0.0, "Vzz_axis": "along c", "isotope": "25Mg", "quadrupole_coupling_size_MHz": 3.94, "highest_NQR_line_MHz": 1.18}, "P": {"Vzz_1e21_V_per_m2": 0.22, "asymmetry": 0.0}}}, "ground_state": {"method": "r²SCAN+rVV10", "program": "dft", "energy_above_hull_meV_per_atom": 0, "magnetic_order": "none"}, "notes_on_the_results": {"notes": ["The remaining notes are on the crystal's structure and ground state.", "The crystal's strongest bonds, judged by their lengths, formed layers before its relaxation, and now form a three-dimensional network."]}, "run_times": {"this_property": ["r²SCAN+rVV10 single point with electric field gradients (6 atoms, 216 k-points): 10 s on 4 vCPUs (Intel Xeon)."]}}